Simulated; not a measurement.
{"formula": "Sc4CoNi3", "space_group": "P4/mmm", "property": "magnetic moments under pressure", "method": {"name": "r²SCAN, from cells of slightly less and more volume with the shape and atoms relaxed, at 0 K", "program": "dft", "known_error": "In our tests of r²SCAN on three strongly magnetic metals, the net moment's fall with pressure was within 12% of the measured one in two of them, but three times too small in YFe₂, and in 29 crystals whose d ln m/d ln V was 1 or more, another meta-GGA found no magnetic order in half, and typically differed by a factor of two in the rest."}, "notes": ["The remaining notes are on the crystal's structure and ground state.", "r²SCAN puts the magnetic metals Cr, Fe and Co too low in energy beside many of their compounds, so one that has been made can seem unstable, most of all where that element is among its competing phases.", "r²SCAN can give a metal moments that are too large, or that the real one lacks, and can choose the wrong order."], "values": {"log_moment_slope_with_log_volume": 2.08, "hydrostatic_bulk_modulus_GPa": 111}, "structure": {"cell": {"a": 3.158, "c": 12.511}, "sites": [["Sc", "2g", 0, 0, 0.1238], ["Sc", "2g", 0, 0, 0.3752], ["Co", "1c", 0.5, 0.5, 0], ["Ni", "1d", 0.5, 0.5, 0.5], ["Ni", "2h", 0.5, 0.5, 0.2529]], "relaxed_in": "r²SCAN", "starting_structure": "a calculated one from the Alexandria database"}, "ground_state": {"method": "r²SCAN", "program": "dft", "energy_above_hull_meV_per_atom": 4, "magnetic_order": "antiferromagnetic"}, "notes_on_the_results": {"notes": ["With 2% less and more volume (steps of 0.02 in ln V), and the shape and atoms relaxed, in the same magnetic order, the pressure changes by +2.31 and −2.13 GPa, which is a bulk modulus of 111 GPa. Each 1% of volume changes a by 0.33% and c by 0.33%.", "The integral of the spin density's size, which is 0.35 μB per atom, changes by −4.20% when squeezed and by +4.11% when stretched, so d ln m/d ln V is 2.08."]}, "run_times": {"this_property": ["r²SCAN relaxation in a fixed cell, 7 runs (16 atoms, 338 k-points, spin-polarised): from 47 s (1 step) to 1.9 min (3 steps) on 16 vCPUs, summing to 7.9 min."]}}